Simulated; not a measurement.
{"step": "BHCl* → BH* + Cl*", "face": "Rh(100)", "about": "Part of a network of reactions for the thermal atomic layer deposition of Rh on itself. The slab was cut from the crystal at rev-vdW-DF2's lattice (a = 3.811 Å), and is 7.6 Å thick, with its lowest 60% of atoms held. In rev-vdW-DF2 its surface energy is 14% above that of the lowest face that was tried, (111). In rev-vdW-DF2's tests of this slab with Cl, CO and an adatom, a finer k-mesh than the energies' moved an energy of adsorption by up to 0.01 eV (0.6%), a wider cell (where the site was the same) by 0.007 eV (0.4%), and more held layers by 0.02 eV (1.1%), where the percentages are of those energies' mean size.", "method": "Plane-wave PAW DFT in our DFT code. rev-vdW-DF2 made the structures and vibrations, from starts that learned potentials proposed, and r²SCAN+rVV10, optB88-vdW and RPBE are single points on those structures. optB88-vdW is close kin to rev-vdW-DF2, so their agreement shows little, and RPBE has no dispersion, so it binds large fragments too weakly. A star marks what is adsorbed. Each fragment is alone in its cell on a clean face, where a film that grows is crowded and rough. Energies are electronic, with no zero-point energy unless they say so. The slab is Rh80, with its lowest 48 atoms held, in a cell of 1.16 nm² by 22.5 Å, with a dipole correction. Its k-mesh is 2×2 shifted for structures and 3×3 for energies, which are extrapolated from a Gaussian smearing of 0.2 eV. Each energy had a search for lower electronic states. rev-vdW-DF2's also tested for a magnet, and the other methods have spin only where it found one. Wavenumbers are with the slab held still, so by the reduced mass the stretch of a bond to one of its atoms is too low, by up to about half where that atom is much the lighter. Reactants and products are each at their lowest found, and apart, from runs that aren't among those timed here. Atoms count as bonded within 1.22 times the sum of their covalent radii plus 0.1 Å, and hollows of different stacking aren't told apart.", "search": "The learned potential PET-MAD began 18 scans and 40 guesses with the bonds half made, and refined the lowest, which it also tried at 24 other places. Another learned potential climbed from 32 copies of the lowest tops. DFT tried 1 of the lowest paths, and a lower one may exist. Moves between sites and conformers are taken to be faster than the step. One calculator jumped between all these structures, which is the likely cause of any warning on its trajectory's energy.", "known_errors": ["Against 15 barriers of small molecules on Ru, Rh, Ir and NiAl, derived from measurements (three are those of functionals that match molecular beams, one of them RPBE), the mean absolute error was 0.41 eV (46% of the mean size) in rev-vdW-DF2, 0.50 (55%) in r²SCAN+rVV10, 0.35 (39%) in optB88-vdW and 0.16 (18%) in RPBE. On average rev-vdW-DF2 put the 7 from the gas 0.56 eV (77%) too low, the 5 splittings on the surface 0.29 eV (31%) too low and the 3 recombinations 0.28 eV (22%) too high. In rev-vdW-DF2, 29 differences between them of over 0.2 eV (0.87 on average) were 58% off, and 86% had the right sign. So rev-vdW-DF2 missed our pass mark (0.2 eV and 25%, with differences under 50% off and 85% right in sign). RPBE met it. Trends between faces are barely tested. No measured case had a halogen, a precursor or a large ligand, or was on Mo or a silicide.", "A random 162 steps were searched again on PET-MAD alone, about three times as hard and from another seed. In rev-vdW-DF2 its top was over 0.1 eV lower (about 14% of a typical barrier) in 24, and that much higher in 11. Only 10 of the lower ones were converged saddles that lead to the products, and those were at most 0.5 eV lower.", "As a test of the program alone, VASP made r²SCAN+rVV10 single points on the same structures for 1099 steps of smaller fragments without spin. Its barriers differed from our DFT code's by a mean 0.004 eV (0.6% of their mean size), and by at most 0.03."], "outcome": "The top is a saddle that was converged on DFT's forces, with a negative curvature along its mode. DFT relaxations from its two sides gave the structures before and after it. Those could stop at 0.05 eV/Å, so either may be a shelf and no true minimum.", "top_above_the_reactants_eV": {"rev-vdW-DF2": 0.02, "r²SCAN+rVV10": 0.02, "optB88-vdW": 0.02, "RPBE": 0.04, "range": "0.02 eV, of values near zero (0.00 eV without RPBE)"}, "reaction_energy_eV": {"rev-vdW-DF2": -1.28, "r²SCAN+rVV10": -1.55, "optB88-vdW": -1.12, "RPBE": -1.14, "range": "0.43 eV, 34% of their mean size (0.43 eV without RPBE)", "signs": "agree"}, "rates": {"about": "By transition-state theory, at kT/h over the highest in free energy of the top and the two sides, with no tunnelling, diffusion or count of equivalent paths. Where two fragments meet, a constant is per site, and is to be multiplied by both coverages. The adsorbate's atoms vibrate harmonically on a rigid slab, with imaginary modes and those under 50 cm⁻¹ raised to that, which understates the entropy of what is loosely bound.", "°C": [200, 300, 400], "forward": {"rev-vdW-DF2_zero_point_change_to_the_top_eV": -0.01, "rev-vdW-DF2_prefactor_over_the_top_at_300_°C_per_s": "5.0e+12", "log10_rate_constant_per_s": {"rev-vdW-DF2": [12.6, 12.6, 12.6], "r²SCAN+rVV10": [12.7, 12.7, 12.7], "optB88-vdW": [12.6, 12.7, 12.7], "RPBE": [12.4, 12.5, 12.5], "range": [0.3, 0.2, 0.2], "range_without_RPBE": [0.1, 0.1, 0.1]}}, "backward": {"rev-vdW-DF2_zero_point_change_to_the_top_eV": 0.04, "rev-vdW-DF2_prefactor_over_the_top_at_300_°C_per_s": "3.6e+12", "log10_rate_constant_per_s": {"rev-vdW-DF2": [-1.8, 0.7, 2.5], "r²SCAN+rVV10": [-4.6, -1.6, 0.5], "optB88-vdW": [0.0, 2.2, 3.7], "RPBE": [-0.5, 1.8, 3.4], "range": [4.6, 3.8, 3.2], "range_without_RPBE": [4.6, 3.8, 3.2]}}}, "in_rev-vdW-DF2": {"apart": {"BHCl*": "B to 2 Rh; Cl to 2 Rh", "BH*": "B to 5 Rh; H to 1 Rh", "Cl*": "Cl to 4 Rh"}, "along_the_path": {"before": {"eV_against_the_top_on_the_structures_mesh": -0.02, "parting_B1–Cl3_Å": 1.98, "bonded": "B to 2 Rh; Cl to 2 Rh"}, "top": {"eV_against_the_top_on_the_structures_mesh": 0.0, "parting_B1–Cl3_Å": 2.25, "bonded": "B to 2 Rh; Cl to 2 Rh"}, "after": {"eV_against_the_top_on_the_structures_mesh": -1.22, "parting_B1–Cl3_Å": 5.42, "bonded": "B to 4 Rh; Cl to 4 Rh"}}, "at_the_top": {"bonds_to_the_slab_Å": {"B1–Rh(s)": [2.05, 2.05], "Cl3–Rh(s)": [2.41, 2.41]}, "own_bonds_Å": {"B1–H2": 1.2, "B1–Cl3": 2.25}, "bader_charge_e": -0.07, "bader_charges_e": {"B1": 0.9, "H2": -0.56, "Cl3": -0.41}, "work_function_eV": {"clean": 5.37, "with_it": 5.36}, "d_band_centre_of_the_bonded_atoms_when_clean_eV": -1.69, "largest_move_of_a_slab_atom_Å": 0.1, "wavenumbers_cm-1": "187i 99 155 223 326 521 527 766 2551", "structure_Å": "B1 0.00 0.00 1.60; H2 0.00 -0.38 2.74; Cl3 0.00 2.21 2.00; Rh(s) -1.32 -0.23 0.05; Rh(s) 1.32 -0.23 0.05; Rh(s) -1.42 2.47 0.07; Rh(s) 1.42 2.47 0.07"}}, "run_times": ["a search for a fragment's poses with the learned potential PET-MAD (83 atoms): 322 s on 16 vCPUs (Intel Xeon).", "a search for a step's saddles with the learned potential PET-MAD (83 atoms): 904 s on 16 vCPUs (Intel Xeon).", "rev-vdW-DF2 search for a saddle and its ends in our DFT code, with the learned potential PET-MAD choosing the steps (83 atoms): 769 s on 16 vCPUs (Intel Xeon).", "rev-vdW-DF2 relaxation of a slab in our DFT code (80 atoms): 67 s on 16 vCPUs (Intel Xeon).", "rev-vdW-DF2 single point on a slab in our DFT code, with a search for lower electronic states, 3 runs (80 to 83 atoms): 26 to 531 s each on 16 vCPUs (AMD EPYC).", "r²SCAN+rVV10 single point on a slab in our DFT code, with a search for lower electronic states, 2 runs (80 to 83 atoms): 309 to 417 s each on 16 vCPUs (Intel Xeon).", "optB88-vdW single point on a slab in our DFT code, with a search for lower electronic states, 2 runs (80 to 83 atoms): 76 to 98 s each on 16 vCPUs (Intel Xeon).", "RPBE single point on a slab in our DFT code, with a search for lower electronic states, 2 runs (80 to 83 atoms): 41 to 45 s each on 16 vCPUs (AMD EPYC, Intel Xeon).", "searches for saddles and their ends with a learned potential, and not DFT (83 atoms): 31 s on one shared H100.", "rev-vdW-DF2 force constants of an adsorbate by finite differences in our DFT code (83 atoms): 381 s on 16 vCPUs (AMD EPYC)."]}